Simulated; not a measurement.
{"material": "amorphous Al₀.₅Pr₀.₅O₁.₂₉N₀.₁₄ on 4H-SiC", "family": "amorphous insulators on GaN and silicon carbide", "design": {"channel": "4H-SiC", "host": "Al", "guest": "Pr", "share": 0.5, "nitrogen": 0.1}, "what": "one periodic stack of amorphous Al₀.₅Pr₀.₅O₁.₂₉N₀.₁₄ and 4H-SiC(0001), with two interfaces", "formula": "Al21Pr21C120H24N8O63Si120", "method": "Quenched from the melt with the learned potential PET-MAD, and partly relaxed in r²SCAN (our DFT code) with the channel's inner planes held. The barriers use this stack's line-up, HSE06 edges for the channel, and dielectric-dependent PBE0 edges for the vibrating glass. The channel is two mirrored halves, whose backs are capped with hydrogen and face each other across a gap.", "check_against_measurements": {"summary": "Barriers for holes were compared with 18 photoemission values from three groups, mostly of simple oxides on GaN. A change of insulator within one group's values was 0.63 eV off, against 1.03 eV for predicting no change, but among the metal oxides alone it was hardly better than predicting no change. Barriers for electrons failed the same check (1.6 eV off, no better than no change), and oxynitrides, the interface's own dipole and the other properties are unchecked.", "properties": {"barrier for holes": {"bar": "missed, with an error in a change of 0.63 eV, where 0.5 was allowed and predicting no change gives 1.03", "least_change_taken_as_resolved": "0.65 eV"}}, "failed": {"barrier for electrons": "an error in a change of 1.63 eV, against a bar of 0.50 and 1.60 for predicting no change"}}, "known_limit": "Against 12 measured cases on GaN and SiC, ten of this method's conduction edges were within about 0.8 eV, as often high as low. MgO's was about 3 eV too low, and that of an oxide of Al and Ti 1.5 eV too high. So a change in the barrier for electrons between insulators was no better than predicting none. Where our DFT code holds a lanthanide's 4f shell in the core, it uses pslibrary's PAW files with an added f projector. That projector was set by agreement with VASP, so a repeat in VASP isn't wholly independent.", "caveats": ["The learned potential treated Pr as La. DFT has Pr with its 4f shell in the core, so the edges leave out any 4f levels.", "By our own rule, a cell is partly crystallised if its cations' strongest Bragg peak is over half a perfect crystal's. Glassy ones have 0.15 to 0.4 of it, and some lie between.", "The hybrid's gaps of these glasses can miss those of real films by about 2 eV either way. Silica's is 9.9 eV against a measured 8.9 (Afanas'ev and Stesmans, 2000), and MgO's barriers on GaN are 2.3 eV for holes and 0.1 for electrons, against a measured 1.2 and 2.8 (Supardan and colleagues, 2019)."], "against_photoemission": "This very pair wasn't compared. In the check's Al₂O₃ on 4H-SiC, the insulator's conduction edge over the channel's valence edge is 0.82 eV below one group's measured value, and the barrier for holes is 0.71 eV above one group's measured value. In the check's Al₂Hf₂O₇ on 4H-SiC, the insulator's conduction edge over the channel's valence edge is 0.24 eV below one group's measured value, and the barrier for holes is 1.01 eV above one group's measured value. Nitrogen moves the valence edge, and this design may miss by another amount.", "quench_ps": 13.8, "partly_crystallised": false, "strongest_bragg_peak_of_the_cations": 0.203, "barriers_ev": {"electrons": 0.846, "holes": 1.151}, "r2scan_gap_at_one_k_point_ev": 1.25, "largest_force_left_ev_angstrom": 0.242, "structure_from_learned_potential": {"lattice_angstrom": [[9.228, 5.328, 0.0], [-9.228, 5.328, 0.0], [0.0, 0.0, 45.985]], "sites_fractional": [["Si", 0.9995, 0.5048, 0.5915], ["Si", 0.1662, 0.8428, 0.5935], ["Si", 0.9968, 0.0006, 0.595], ["Si", 0.1665, 0.3343, 0.5978], ["Si", 0.3261, 0.6665, 0.6001], ["Si", 0.3348, 0.169, 0.5966], ["Si", 0.5009, 0.5, 0.5954], ["Si", 0.6633, 0.8336, 0.5964], ["Si", 0.5005, 0.002, 0.598], ["Si", 0.6705, 0.3359, 0.5997], ["Si", 0.8342, 0.6712, 0.5931], ["Si", 0.8317, 0.1683, 0.596], ["C", 0.1666, 0.6725, 0.582], ["C", 0.3369, 0.004, 0.5818], ["C", 0.165, 0.1675, 0.5828], ["C", 0.3321, 0.5013, 0.5838], ["C", 0.496, 0.8322, 0.5838], ["C", 0.5031, 0.3344, 0.5828], ["C", 0.6657, 0.669, 0.5816], ["C", 0.8309, 0.0014, 0.582], ["C", 0.6668, 0.1696, 0.5834], ["C", 0.8314, 0.5019, 0.5816], ["C", 0.9977, 0.837, 0.5803], ["C", 0.0002, 0.3352, 0.5827], ["Si", 0.1674, 0.6677, 0.5409], ["Si", 0.3349, 0.0012, 0.5412], ["Si", 0.1666, 0.1672, 0.5416], ["Si", 0.3331, 0.5003, 0.5422], ["Si", 0.4988, 0.8328, 0.5423], ["Si", 0.5008, 0.3331, 0.5418], ["Si", 0.666, 0.6671, 0.5409], ["Si", 0.8325, 0.0001, 0.5411], ["Si", 0.666, 0.1671, 0.542], ["Si", 0.8323, 0.4995, 0.5407], ["Si", 0.9996, 0.8343, 0.5401], ["Si", 0.0001, 0.3334, 0.5411], ["C", 0.1667, 0.5, 0.5276], ["C", 0.3333, 0.8333, 0.5276], ["C", 0.1667, 1.0, 0.5276], ["C", 0.3333, 0.3333, 0.5276], ["C", 0.5, 0.6667, 0.5276], ["C", 0.5, 0.1667, 0.5276], ["C", 0.6667, 0.5, 0.5276], ["C", 0.8333, 0.8333, 0.5276], ["C", 0.6667, 1.0, 0.5276], ["C", 0.8333, 0.3333, 0.5276], ["C", 0.0, 0.6667, 0.5276], ["C", 0.0, 0.1667, 0.5276], ["Si", 0.1667, 0.5, 0.4864], ["Si", 0.3333, 0.8333, 0.4864], ["Si", 0.1667, 1.0, 0.4864], ["Si", 0.3333, 0.3333, 0.4864], ["Si", 0.5, 0.6667, 0.4864], ["Si", 0.5, 0.1667, 0.4864], ["Si", 0.6667, 0.5, 0.4864], ["Si", 0.8333, 0.8333, 0.4864], ["Si", 0.6667, 1.0, 0.4864], ["Si", 0.8333, 0.3333, 0.4864], ["Si", 0.0, 0.6667, 0.4864], ["Si", 0.0, 0.1667, 0.4864], ["C", 0.1667, 0.6667, 0.4727], ["C", 0.3333, 0.0, 0.4727], ["C", 0.1667, 0.1667, 0.4727], ["C", 0.3333, 0.5, 0.4727], ["C", 0.5, 0.8333, 0.4727], ["C", 0.5, 0.3333, 0.4727], ["C", 0.6667, 0.6667, 0.4727], ["C", 0.8333, 0.0, 0.4727], ["C", 0.6667, 0.1667, 0.4727], ["C", 0.8333, 0.5, 0.4727], ["C", 0.0, 0.8333, 0.4727], ["C", 0.0, 0.3333, 0.4727], ["Si", 0.1667, 0.6667, 0.4317], ["Si", 0.3333, 0.0, 0.4317], ["Si", 0.1667, 0.1667, 0.4317], ["Si", 0.3333, 0.5, 0.4317], ["Si", 0.5, 0.8333, 0.4317], ["Si", 0.5, 0.3333, 0.4317], ["Si", 0.6667, 0.6667, 0.4317], ["Si", 0.8333, 0.0, 0.4317], ["Si", 0.6667, 0.1667, 0.4317], ["Si", 0.8333, 0.5, 0.4317], ["Si", 0.0, 0.8333, 0.4317], ["Si", 0.0, 0.3333, 0.4317], ["C", 1.0, 0.5, 0.4181], ["C", 0.1667, 0.8333, 0.4181], ["C", 0.0, 0.0, 0.4181], ["C", 0.1667, 0.3333, 0.4181], ["C", 0.3333, 0.6667, 0.4181], ["C", 0.3333, 0.1667, 0.4181], ["C", 0.5, 0.5, 0.4181], ["C", 0.6667, 0.8333, 0.4181], ["C", 0.5, 1.0, 0.4181], ["C", 0.6667, 0.3333, 0.4181], ["C", 0.8333, 0.6667, 0.4181], ["C", 0.8333, 0.1667, 0.4181], ["Si", 1.0, 0.5, 0.3769], ["Si", 0.1667, 0.8333, 0.3769], ["Si", 0.0, 0.0, 0.3769], ["Si", 0.1667, 0.3333, 0.3769], ["Si", 0.3333, 0.6667, 0.3769], ["Si", 0.3333, 0.1667, 0.3769], ["Si", 0.5, 0.5, 0.3769], ["Si", 0.6667, 0.8333, 0.3769], ["Si", 0.5, 1.0, 0.3769], ["Si", 0.6667, 0.3333, 0.3769], ["Si", 0.8333, 0.6667, 0.3769], ["Si", 0.8333, 0.1667, 0.3769], ["C", 0.1667, 0.6667, 0.3632], ["C", 0.3333, 0.0, 0.3632], ["C", 0.1667, 0.1667, 0.3632], ["C", 0.3333, 0.5, 0.3632], ["C", 0.5, 0.8333, 0.3632], ["C", 0.5, 0.3333, 0.3632], ["C", 0.6667, 0.6667, 0.3632], ["C", 0.8333, 0.0, 0.3632], ["C", 0.6667, 0.1667, 0.3632], ["C", 0.8333, 0.5, 0.3632], ["C", 0.0, 0.8333, 0.3632], ["C", 0.0, 0.3333, 0.3632], ["H", 0.1667, 0.6667, 0.3399], ["H", 0.3333, 0.0, 0.3399], ["H", 0.1667, 0.1667, 0.3399], ["H", 0.3333, 0.5, 0.3399], ["H", 0.5, 0.8333, 0.3399], ["H", 0.5, 0.3333, 0.3399], ["H", 0.6667, 0.6667, 0.3399], ["H", 0.8333, 0.0, 0.3399], ["H", 0.6667, 0.1667, 0.3399], ["H", 0.8333, 0.5, 0.3399], ["H", 0.0, 0.8333, 0.3399], ["H", 0.0, 0.3333, 0.3399], ["Si", 0.0038, 0.5044, 0.9983], ["Si", 0.1677, 0.8376, 0.002], ["Si", 0.0008, 0.0112, 0.9999], ["Si", 0.1732, 0.3367, 0.9987], ["Si", 0.3374, 0.6667, 0.001], ["Si", 0.333, 0.1632, 0.001], ["Si", 0.5026, 0.5011, 0.9979], ["Si", 0.6674, 0.8344, 0.9982], ["Si", 0.4986, 0.9984, 0.0016], ["Si", 0.6644, 0.3343, 0.0015], ["Si", 0.8369, 0.675, 0.9981], ["Si", 0.8241, 0.1632, 0.0008], ["C", 0.1674, 0.6677, 0.0135], ["C", 0.334, 0.9994, 0.0151], ["C", 0.1698, 0.1707, 0.0138], ["C", 0.3368, 0.501, 0.0134], ["C", 0.502, 0.834, 0.0138], ["C", 0.4986, 0.3341, 0.0136], ["C", 0.6683, 0.6682, 0.0123], ["C", 0.8309, 0.001, 0.0138], ["C", 0.6629, 0.1673, 0.015], ["C", 0.8361, 0.5044, 0.0118], ["C", 0.0011, 0.8402, 0.0129], ["C", 0.9997, 0.3338, 0.0112], ["Si", 0.1665, 0.6663, 0.0549], ["Si", 0.3335, 1.0, 0.0556], ["Si", 0.1672, 0.1677, 0.0548], ["Si", 0.3343, 0.4999, 0.0545], ["Si", 0.5007, 0.8333, 0.0549], ["Si", 0.4994, 0.3338, 0.0547], ["Si", 0.6669, 0.6669, 0.0539], ["Si", 0.8326, 0.9997, 0.0547], ["Si", 0.6659, 0.1665, 0.0555], ["Si", 0.8342, 0.5013, 0.0542], ["Si", 0.9996, 0.8346, 0.0545], ["Si", 0.0002, 0.3337, 0.054], ["C", 0.1667, 0.5, 0.0683], ["C", 0.3333, 0.8333, 0.0683], ["C", 0.1667, 1.0, 0.0683], ["C", 0.3333, 0.3333, 0.0683], ["C", 0.5, 0.6667, 0.0683], ["C", 0.5, 0.1667, 0.0683], ["C", 0.6667, 0.5, 0.0683], ["C", 0.8333, 0.8333, 0.0683], ["C", 0.6667, 1.0, 0.0683], ["C", 0.8333, 0.3333, 0.0683], ["C", 0.0, 0.6667, 0.0683], ["C", 0.0, 0.1667, 0.0683], ["Si", 0.1667, 0.5, 0.1095], ["Si", 0.3333, 0.8333, 0.1095], ["Si", 0.1667, 1.0, 0.1095], ["Si", 0.3333, 0.3333, 0.1095], ["Si", 0.5, 0.6667, 0.1095], ["Si", 0.5, 0.1667, 0.1095], ["Si", 0.6667, 0.5, 0.1095], ["Si", 0.8333, 0.8333, 0.1095], ["Si", 0.6667, 1.0, 0.1095], ["Si", 0.8333, 0.3333, 0.1095], ["Si", 0.0, 0.6667, 0.1095], ["Si", 0.0, 0.1667, 0.1095], ["C", 0.1667, 0.6667, 0.1232], ["C", 0.3333, 0.0, 0.1232], ["C", 0.1667, 0.1667, 0.1232], ["C", 0.3333, 0.5, 0.1232], ["C", 0.5, 0.8333, 0.1232], ["C", 0.5, 0.3333, 0.1232], ["C", 0.6667, 0.6667, 0.1232], ["C", 0.8333, 0.0, 0.1232], ["C", 0.6667, 0.1667, 0.1232], ["C", 0.8333, 0.5, 0.1232], ["C", 0.0, 0.8333, 0.1232], ["C", 0.0, 0.3333, 0.1232], ["Si", 0.1667, 0.6667, 0.1643], ["Si", 0.3333, 0.0, 0.1643], ["Si", 0.1667, 0.1667, 0.1643], ["Si", 0.3333, 0.5, 0.1643], ["Si", 0.5, 0.8333, 0.1643], ["Si", 0.5, 0.3333, 0.1643], ["Si", 0.6667, 0.6667, 0.1643], ["Si", 0.8333, 0.0, 0.1643], ["Si", 0.6667, 0.1667, 0.1643], ["Si", 0.8333, 0.5, 0.1643], ["Si", 0.0, 0.8333, 0.1643], ["Si", 0.0, 0.3333, 0.1643], ["C", 1.0, 0.5, 0.1778], ["C", 0.1667, 0.8333, 0.1778], ["C", 0.0, 0.0, 0.1778], ["C", 0.1667, 0.3333, 0.1778], ["C", 0.3333, 0.6667, 0.1778], ["C", 0.3333, 0.1667, 0.1778], ["C", 0.5, 0.5, 0.1778], ["C", 0.6667, 0.8333, 0.1778], ["C", 0.5, 1.0, 0.1778], ["C", 0.6667, 0.3333, 0.1778], ["C", 0.8333, 0.6667, 0.1778], ["C", 0.8333, 0.1667, 0.1778], ["Si", 1.0, 0.5, 0.219], ["Si", 0.1667, 0.8333, 0.219], ["Si", 0.0, 0.0, 0.219], ["Si", 0.1667, 0.3333, 0.219], ["Si", 0.3333, 0.6667, 0.219], ["Si", 0.3333, 0.1667, 0.219], ["Si", 0.5, 0.5, 0.219], ["Si", 0.6667, 0.8333, 0.219], ["Si", 0.5, 1.0, 0.219], ["Si", 0.6667, 0.3333, 0.219], ["Si", 0.8333, 0.6667, 0.219], ["Si", 0.8333, 0.1667, 0.219], ["C", 0.1667, 0.6667, 0.2327], ["C", 0.3333, 0.0, 0.2327], ["C", 0.1667, 0.1667, 0.2327], ["C", 0.3333, 0.5, 0.2327], ["C", 0.5, 0.8333, 0.2327], ["C", 0.5, 0.3333, 0.2327], ["C", 0.6667, 0.6667, 0.2327], ["C", 0.8333, 0.0, 0.2327], ["C", 0.6667, 0.1667, 0.2327], ["C", 0.8333, 0.5, 0.2327], ["C", 0.0, 0.8333, 0.2327], ["C", 0.0, 0.3333, 0.2327], ["H", 0.1667, 0.6667, 0.256], ["H", 0.3333, 0.0, 0.256], ["H", 0.1667, 0.1667, 0.256], ["H", 0.3333, 0.5, 0.256], ["H", 0.5, 0.8333, 0.256], ["H", 0.5, 0.3333, 0.256], ["H", 0.6667, 0.6667, 0.256], ["H", 0.8333, 0.0, 0.256], ["H", 0.6667, 0.1667, 0.256], ["H", 0.8333, 0.5, 0.256], ["H", 0.0, 0.8333, 0.256], ["H", 0.0, 0.3333, 0.256], ["O", 0.7691, 0.2691, 0.9186], ["Al", 0.8371, 0.0252, 0.8643], ["Pr", 0.3702, 0.3071, 0.9293], ["O", 0.0123, 0.4025, 0.7511], ["Pr", 0.7935, 0.5043, 0.9286], ["O", 0.0271, 0.5277, 0.9609], ["O", 0.5033, 0.4914, 0.9625], ["Al", 0.8568, 0.4086, 0.7385], ["O", 0.6759, 0.8427, 0.6321], ["O", 0.1351, 0.1518, 0.7229], ["O", 0.1168, 0.6622, 0.8461], ["O", 0.2172, 0.4848, 0.6915], ["Al", 0.4345, 0.0055, 0.8031], ["Pr", 0.6236, 0.7899, 0.7872], ["Pr", 0.5215, 0.8081, 0.9239], ["N", 0.8814, 0.6778, 0.8352], ["O", 0.5299, 0.6554, 0.7353], ["Al", 0.9228, 0.3466, 0.8504], ["O", 0.5171, 0.9631, 0.8756], ["N", 0.2992, 0.6579, 0.6365], ["O", 0.8595, 0.4396, 0.8727], ["O", 0.79, 0.1544, 0.9656], ["Al", 0.8886, 0.6847, 0.7663], ["Pr", 0.2648, 0.8881, 0.8781], ["O", 0.4021, 0.3822, 0.6974], ["O", 0.4641, 0.8633, 0.8173], ["O", 0.3328, 0.6666, 0.9653], ["Al", 0.9855, 0.3125, 0.7848], ["N", 0.6967, 0.3592, 0.6366], ["O", 0.8494, 0.135, 0.7747], ["O", 0.9109, 0.5226, 0.7081], ["Al", 0.1497, 0.2507, 0.868], ["N", 0.7759, 0.485, 0.7684], ["O", 0.807, 0.9674, 0.9007], ["O", 0.8511, 0.8232, 0.7806], ["Pr", 0.3063, 0.8654, 0.667], ["O", 0.2107, 0.0084, 0.914], ["O", 0.9739, 0.7107, 0.899], ["O", 0.4084, 0.3286, 0.7578], ["Pr", 0.3397, 0.1132, 0.7317], ["Al", 0.9921, 0.6071, 0.813], ["O", 0.4131, 0.102, 0.6869], ["N", 0.918, 0.4029, 0.8124], ["O", 0.6127, 0.3678, 0.8283], ["O", 0.1804, 0.8397, 0.9657], ["O", 0.4918, 0.5686, 0.8111], ["Al", 0.9532, 0.6256, 0.866], ["Al", 0.3284, 0.9901, 0.9413], ["O", 0.006, 0.892, 0.6839], ["Al", 0.6852, 0.518, 0.6472], ["O", 0.4964, 0.0034, 0.965], ["Al", 0.6885, 0.1206, 0.7584], ["Pr", 0.464, 0.6232, 0.6702], ["Pr", 0.0207, 0.9108, 0.8167], ["O", 0.0892, 0.3765, 0.8627], ["O", 0.5966, 0.4363, 0.8966], ["Pr", 0.3809, 0.297, 0.8065], ["Pr", 0.9659, 0.9041, 0.9257], ["O", 0.7994, 0.1655, 0.8574], ["Al", 0.7234, 0.3584, 0.7998], ["Al", 0.9959, 0.72, 0.7042], ["N", 0.3012, 0.803, 0.9198], ["Pr", 0.0588, 0.4781, 0.661], ["O", 0.1521, 0.8677, 0.6276], ["Al", 0.195, 0.6912, 0.9499], ["Al", 0.4709, 0.7847, 0.7308], ["O", 0.331, 0.1716, 0.6312], ["Al", 0.9945, 0.816, 0.6493], ["Pr", 0.2268, 0.2114, 0.6693], ["O", 0.4613, 0.684, 0.8673], ["O", 0.1831, 0.3397, 0.9632], ["Pr", 0.9028, 0.974, 0.723], ["O", 0.6621, 0.8351, 0.963], ["O", 0.8362, 0.1585, 0.6316], ["O", 0.5251, 0.5088, 0.6306], ["O", 0.8745, 0.7331, 0.7302], ["O", 0.683, 0.5979, 0.6794], ["O", 0.975, 0.9804, 0.6315], ["Al", 0.8255, 0.9993, 0.6473], ["O", 0.3131, 0.6949, 0.7527], ["O", 0.0457, 0.6922, 0.6675], ["Pr", 0.2505, 0.4254, 0.7386], ["O", 0.6584, 0.3239, 0.9657], ["O", 0.3283, 0.1365, 0.9657], ["O", 0.4887, 0.1313, 0.9212], ["O", 0.1715, 0.824, 0.7221], ["Pr", 0.9842, 0.2602, 0.9327], ["Pr", 0.622, 0.4935, 0.7245], ["N", 0.6947, 0.2328, 0.7278], ["O", 0.5028, 0.0064, 0.6332], ["O", 0.8504, 0.6887, 0.9624], ["O", 0.1558, 0.3299, 0.6331], ["O", 0.3271, 0.0462, 0.8268], ["O", 0.1464, 0.2298, 0.9054], ["O", 0.7176, 0.8799, 0.8406], ["O", 0.3462, 0.9634, 0.7693], ["O", 0.4681, 0.8257, 0.6945], ["O", 0.8185, 0.0395, 0.6833], ["Al", 0.2132, 0.7849, 0.7575], ["O", 0.0191, 0.0791, 0.8531], ["Pr", 0.2723, 0.5467, 0.8317], ["Pr", 0.6239, 0.5775, 0.8538], ["Pr", 0.6168, 0.223, 0.8761], ["O", 0.3213, 0.3515, 0.8522], ["O", 0.9989, 0.0381, 0.965], ["O", 0.6079, 0.1623, 0.7912], ["Pr", 0.651, 0.167, 0.6752], ["Al", 0.6396, 0.1698, 0.9468], ["N", 0.0657, 0.7364, 0.7835], ["Al", 0.5449, 0.8569, 0.8508], ["O", 0.6047, 0.9334, 0.7503], ["O", 0.1644, 0.3508, 0.7945], ["O", 0.8397, 0.6762, 0.6292]]}, "structure_after_r2scan": {"lattice_angstrom": [[9.228, 5.328, 0.0], [-9.228, 5.328, 0.0], [0.0, 0.0, 45.985]], "sites_fractional": [["Si", 0.9997, 0.5031, 0.5876], ["Si", 0.1685, 0.8422, 0.5941], ["Si", 0.9986, 0.9989, 0.5954], ["Si", 0.1687, 0.3302, 0.5979], ["Si", 0.3273, 0.6606, 0.6005], ["Si", 0.3356, 0.1682, 0.5972], ["Si", 0.5031, 0.4982, 0.5953], ["Si", 0.6638, 0.8313, 0.5967], ["Si", 0.4998, 0.998, 0.5983], ["Si", 0.6703, 0.3323, 0.5996], ["Si", 0.8353, 0.6708, 0.5933], ["Si", 0.8302, 0.1642, 0.5965], ["C", 0.1677, 0.6706, 0.5826], ["C", 0.3378, 0.0029, 0.5822], ["C", 0.1656, 0.165, 0.5828], ["C", 0.3332, 0.4981, 0.5839], ["C", 0.4959, 0.8291, 0.5842], ["C", 0.5039, 0.3326, 0.5828], ["C", 0.6672, 0.6678, 0.5817], ["C", 0.8322, 0.9998, 0.5824], ["C", 0.6665, 0.1662, 0.5837], ["C", 0.8316, 0.5003, 0.5817], ["C", 0.9997, 0.8355, 0.5807], ["C", 0.0003, 0.3337, 0.5836], ["Si", 0.168, 0.6682, 0.5407], ["Si", 0.335, 0.0013, 0.5415], ["Si", 0.1671, 0.1666, 0.5417], ["Si", 0.3338, 0.4996, 0.5423], ["Si", 0.4989, 0.8319, 0.5425], ["Si", 0.5006, 0.3322, 0.5419], ["Si", 0.6663, 0.6674, 0.541], ["Si", 0.8324, 0.9996, 0.5414], ["Si", 0.6654, 0.166, 0.5422], ["Si", 0.8317, 0.4994, 0.5402], ["Si", 0.9999, 0.8345, 0.5404], ["Si", 0.0, 0.3326, 0.5408], ["C", 0.1667, 0.5, 0.5276], ["C", 0.3333, 0.8333, 0.5276], ["C", 0.1667, 1.0, 0.5276], ["C", 0.3333, 0.3333, 0.5276], ["C", 0.5, 0.6667, 0.5276], ["C", 0.5, 0.1667, 0.5276], ["C", 0.6667, 0.5, 0.5276], ["C", 0.8333, 0.8333, 0.5276], ["C", 0.6667, 1.0, 0.5276], ["C", 0.8333, 0.3333, 0.5276], ["C", 0.0, 0.6667, 0.5276], ["C", 0.0, 0.1667, 0.5276], ["Si", 0.1667, 0.5, 0.4864], ["Si", 0.3333, 0.8333, 0.4864], ["Si", 0.1667, 1.0, 0.4864], ["Si", 0.3333, 0.3333, 0.4864], ["Si", 0.5, 0.6667, 0.4864], ["Si", 0.5, 0.1667, 0.4864], ["Si", 0.6667, 0.5, 0.4864], ["Si", 0.8333, 0.8333, 0.4864], ["Si", 0.6667, 1.0, 0.4864], ["Si", 0.8333, 0.3333, 0.4864], ["Si", 0.0, 0.6667, 0.4864], ["Si", 0.0, 0.1667, 0.4864], ["C", 0.1667, 0.6667, 0.4727], ["C", 0.3333, 0.0, 0.4727], ["C", 0.1667, 0.1667, 0.4727], ["C", 0.3333, 0.5, 0.4727], ["C", 0.5, 0.8333, 0.4727], ["C", 0.5, 0.3333, 0.4727], ["C", 0.6667, 0.6667, 0.4727], ["C", 0.8333, 0.0, 0.4727], ["C", 0.6667, 0.1667, 0.4727], ["C", 0.8333, 0.5, 0.4727], ["C", 0.0, 0.8333, 0.4727], ["C", 0.0, 0.3333, 0.4727], ["Si", 0.1667, 0.6667, 0.4317], ["Si", 0.3333, 0.0, 0.4317], ["Si", 0.1667, 0.1667, 0.4317], ["Si", 0.3333, 0.5, 0.4317], ["Si", 0.5, 0.8333, 0.4317], ["Si", 0.5, 0.3333, 0.4317], ["Si", 0.6667, 0.6667, 0.4317], ["Si", 0.8333, 0.0, 0.4317], ["Si", 0.6667, 0.1667, 0.4317], ["Si", 0.8333, 0.5, 0.4317], ["Si", 0.0, 0.8333, 0.4317], ["Si", 0.0, 0.3333, 0.4317], ["C", 1.0, 0.5, 0.4181], ["C", 0.1667, 0.8333, 0.4181], ["C", 0.0, 0.0, 0.4181], ["C", 0.1667, 0.3333, 0.4181], ["C", 0.3333, 0.6667, 0.4181], ["C", 0.3333, 0.1667, 0.4181], ["C", 0.5, 0.5, 0.4181], ["C", 0.6667, 0.8333, 0.4181], ["C", 0.5, 1.0, 0.4181], ["C", 0.6667, 0.3333, 0.4181], ["C", 0.8333, 0.6667, 0.4181], ["C", 0.8333, 0.1667, 0.4181], ["Si", 1.0, 0.5, 0.3769], ["Si", 0.1667, 0.8333, 0.3769], ["Si", 0.0, 0.0, 0.3769], ["Si", 0.1667, 0.3333, 0.3769], ["Si", 0.3333, 0.6667, 0.3769], ["Si", 0.3333, 0.1667, 0.3769], ["Si", 0.5, 0.5, 0.3769], ["Si", 0.6667, 0.8333, 0.3769], ["Si", 0.5, 1.0, 0.3769], ["Si", 0.6667, 0.3333, 0.3769], ["Si", 0.8333, 0.6667, 0.3769], ["Si", 0.8333, 0.1667, 0.3769], ["C", 0.1667, 0.6667, 0.3632], ["C", 0.3333, 0.0, 0.3632], ["C", 0.1667, 0.1667, 0.3632], ["C", 0.3333, 0.5, 0.3632], ["C", 0.5, 0.8333, 0.3632], ["C", 0.5, 0.3333, 0.3632], ["C", 0.6667, 0.6667, 0.3632], ["C", 0.8333, 0.0, 0.3632], ["C", 0.6667, 0.1667, 0.3632], ["C", 0.8333, 0.5, 0.3632], ["C", 0.0, 0.8333, 0.3632], ["C", 0.0, 0.3333, 0.3632], ["H", 0.1667, 0.6667, 0.3399], ["H", 0.3333, 0.0, 0.3399], ["H", 0.1667, 0.1667, 0.3399], ["H", 0.3333, 0.5, 0.3399], ["H", 0.5, 0.8333, 0.3399], ["H", 0.5, 0.3333, 0.3399], ["H", 0.6667, 0.6667, 0.3399], ["H", 0.8333, 0.0, 0.3399], ["H", 0.6667, 0.1667, 0.3399], ["H", 0.8333, 0.5, 0.3399], ["H", 0.0, 0.8333, 0.3399], ["H", 0.0, 0.3333, 0.3399], ["Si", 0.003, 0.5021, 0.9988], ["Si", 0.1674, 0.8357, 0.0019], ["Si", 0.9992, 0.0067, 0.9997], ["Si", 0.1684, 0.3331, 0.9983], ["Si", 0.3358, 0.6641, 0.0022], ["Si", 0.3317, 0.1609, 0.0003], ["Si", 0.4989, 0.5006, 0.997], ["Si", 0.667, 0.8343, 0.9983], ["Si", 0.4984, 0.9977, 0.0021], ["Si", 0.6643, 0.3324, 0.0008], ["Si", 0.8344, 0.669, 0.9975], ["Si", 0.8259, 0.1637, 0.0016], ["C", 0.1668, 0.6669, 0.0139], ["C", 0.3329, 0.9981, 0.0151], ["C", 0.1683, 0.1677, 0.0134], ["C", 0.334, 0.4978, 0.0136], ["C", 0.5011, 0.8328, 0.0141], ["C", 0.4979, 0.3334, 0.0125], ["C", 0.6671, 0.6663, 0.0117], ["C", 0.8314, 0.9999, 0.0139], ["C", 0.6626, 0.1665, 0.0152], ["C", 0.8346, 0.5014, 0.012], ["C", 0.9993, 0.836, 0.0124], ["C", 0.9992, 0.3333, 0.0122], ["Si", 0.1663, 0.6663, 0.055], ["Si", 0.3332, 0.9997, 0.0555], ["Si", 0.167, 0.1671, 0.0544], ["Si", 0.3337, 0.4989, 0.0545], ["Si", 0.5007, 0.8332, 0.0549], ["Si", 0.4992, 0.3337, 0.0541], ["Si", 0.6666, 0.6663, 0.0536], ["Si", 0.8328, 0.9994, 0.0547], ["Si", 0.6657, 0.1666, 0.0555], ["Si", 0.8337, 0.5004, 0.0541], ["Si", 0.9992, 0.8338, 0.0542], ["Si", 0.0002, 0.3336, 0.0541], ["C", 0.1667, 0.5, 0.0683], ["C", 0.3333, 0.8333, 0.0683], ["C", 0.1667, 1.0, 0.0683], ["C", 0.3333, 0.3333, 0.0683], ["C", 0.5, 0.6667, 0.0683], ["C", 0.5, 0.1667, 0.0683], ["C", 0.6667, 0.5, 0.0683], ["C", 0.8333, 0.8333, 0.0683], ["C", 0.6667, 1.0, 0.0683], ["C", 0.8333, 0.3333, 0.0683], ["C", 0.0, 0.6667, 0.0683], ["C", 0.0, 0.1667, 0.0683], ["Si", 0.1667, 0.5, 0.1095], ["Si", 0.3333, 0.8333, 0.1095], ["Si", 0.1667, 1.0, 0.1095], ["Si", 0.3333, 0.3333, 0.1095], ["Si", 0.5, 0.6667, 0.1095], ["Si", 0.5, 0.1667, 0.1095], ["Si", 0.6667, 0.5, 0.1095], ["Si", 0.8333, 0.8333, 0.1095], ["Si", 0.6667, 1.0, 0.1095], ["Si", 0.8333, 0.3333, 0.1095], ["Si", 0.0, 0.6667, 0.1095], ["Si", 0.0, 0.1667, 0.1095], ["C", 0.1667, 0.6667, 0.1232], ["C", 0.3333, 0.0, 0.1232], ["C", 0.1667, 0.1667, 0.1232], ["C", 0.3333, 0.5, 0.1232], ["C", 0.5, 0.8333, 0.1232], ["C", 0.5, 0.3333, 0.1232], ["C", 0.6667, 0.6667, 0.1232], ["C", 0.8333, 0.0, 0.1232], ["C", 0.6667, 0.1667, 0.1232], ["C", 0.8333, 0.5, 0.1232], ["C", 0.0, 0.8333, 0.1232], ["C", 0.0, 0.3333, 0.1232], ["Si", 0.1667, 0.6667, 0.1643], ["Si", 0.3333, 0.0, 0.1643], ["Si", 0.1667, 0.1667, 0.1643], ["Si", 0.3333, 0.5, 0.1643], ["Si", 0.5, 0.8333, 0.1643], ["Si", 0.5, 0.3333, 0.1643], ["Si", 0.6667, 0.6667, 0.1643], ["Si", 0.8333, 0.0, 0.1643], ["Si", 0.6667, 0.1667, 0.1643], ["Si", 0.8333, 0.5, 0.1643], ["Si", 0.0, 0.8333, 0.1643], ["Si", 0.0, 0.3333, 0.1643], ["C", 1.0, 0.5, 0.1778], ["C", 0.1667, 0.8333, 0.1778], ["C", 0.0, 0.0, 0.1778], ["C", 0.1667, 0.3333, 0.1778], ["C", 0.3333, 0.6667, 0.1778], ["C", 0.3333, 0.1667, 0.1778], ["C", 0.5, 0.5, 0.1778], ["C", 0.6667, 0.8333, 0.1778], ["C", 0.5, 1.0, 0.1778], ["C", 0.6667, 0.3333, 0.1778], ["C", 0.8333, 0.6667, 0.1778], ["C", 0.8333, 0.1667, 0.1778], ["Si", 1.0, 0.5, 0.219], ["Si", 0.1667, 0.8333, 0.219], ["Si", 0.0, 0.0, 0.219], ["Si", 0.1667, 0.3333, 0.219], ["Si", 0.3333, 0.6667, 0.219], ["Si", 0.3333, 0.1667, 0.219], ["Si", 0.5, 0.5, 0.219], ["Si", 0.6667, 0.8333, 0.219], ["Si", 0.5, 1.0, 0.219], ["Si", 0.6667, 0.3333, 0.219], ["Si", 0.8333, 0.6667, 0.219], ["Si", 0.8333, 0.1667, 0.219], ["C", 0.1667, 0.6667, 0.2327], ["C", 0.3333, 0.0, 0.2327], ["C", 0.1667, 0.1667, 0.2327], ["C", 0.3333, 0.5, 0.2327], ["C", 0.5, 0.8333, 0.2327], ["C", 0.5, 0.3333, 0.2327], ["C", 0.6667, 0.6667, 0.2327], ["C", 0.8333, 0.0, 0.2327], ["C", 0.6667, 0.1667, 0.2327], ["C", 0.8333, 0.5, 0.2327], ["C", 0.0, 0.8333, 0.2327], ["C", 0.0, 0.3333, 0.2327], ["H", 0.1667, 0.6667, 0.256], ["H", 0.3333, 0.0, 0.256], ["H", 0.1667, 0.1667, 0.256], ["H", 0.3333, 0.5, 0.256], ["H", 0.5, 0.8333, 0.256], ["H", 0.5, 0.3333, 0.256], ["H", 0.6667, 0.6667, 0.256], ["H", 0.8333, 0.0, 0.256], ["H", 0.6667, 0.1667, 0.256], ["H", 0.8333, 0.5, 0.256], ["H", 0.0, 0.8333, 0.256], ["H", 0.0, 0.3333, 0.256], ["O", 0.7791, 0.2498, 0.9187], ["Al", 0.8661, 0.0127, 0.864], ["Pr", 0.393, 0.3012, 0.9285], ["O", 0.0139, 0.3776, 0.7504], ["Pr", 0.8193, 0.4878, 0.928], ["O", 0.0269, 0.5286, 0.9618], ["O", 0.4926, 0.4976, 0.9612], ["Al", 0.8611, 0.3866, 0.7375], ["O", 0.6771, 0.8391, 0.6324], ["O", 0.1406, 0.1284, 0.7246], ["O", 0.1331, 0.6475, 0.8452], ["O", 0.2036, 0.4341, 0.6904], ["Al", 0.4409, 0.9819, 0.8019], ["Pr", 0.6464, 0.7845, 0.7882], ["Pr", 0.5009, 0.741, 0.9269], ["N", 0.8951, 0.6608, 0.8357], ["O", 0.5387, 0.6333, 0.7389], ["Al", 0.9402, 0.3302, 0.8499], ["O", 0.5243, 0.955, 0.8736], ["N", 0.2954, 0.6422, 0.6369], ["O", 0.8805, 0.4235, 0.8732], ["O", 0.795, 0.154, 0.9667], ["Al", 0.8982, 0.6669, 0.766], ["Pr", 0.275, 0.8704, 0.8784], ["O", 0.4046, 0.3622, 0.6982], ["O", 0.4773, 0.844, 0.8173], ["O", 0.3298, 0.6597, 0.9666], ["Al", 0.9916, 0.291, 0.7842], ["N", 0.702, 0.3573, 0.6364], ["O", 0.8504, 0.1131, 0.7747], ["O", 0.9148, 0.5009, 0.7071], ["Al", 0.1755, 0.2462, 0.8667], ["N", 0.7836, 0.4662, 0.7682], ["O", 0.8613, 0.9705, 0.9012], ["O", 0.8714, 0.814, 0.78], ["Pr", 0.3093, 0.8438, 0.6674], ["O", 0.222, 0.9955, 0.9132], ["O", 0.9954, 0.6928, 0.8991], ["O", 0.4162, 0.3066, 0.7575], ["Pr", 0.3456, 0.0922, 0.7311], ["Al", 0.0009, 0.5866, 0.8125], ["O", 0.4132, 0.0816, 0.686], ["N", 0.9249, 0.3821, 0.812], ["O", 0.6252, 0.3472, 0.8289], ["O", 0.1816, 0.8367, 0.9652], ["O", 0.5108, 0.5572, 0.81], ["Al", 0.9697, 0.608, 0.8657], ["Al", 0.3415, 0.9848, 0.9411], ["O", 0.0132, 0.8791, 0.6844], ["Al", 0.689, 0.515, 0.6474], ["O", 0.4972, 0.0044, 0.9657], ["Al", 0.6907, 0.0994, 0.7574], ["Pr", 0.4531, 0.5911, 0.671], ["Pr", 0.044, 0.8933, 0.8162], ["O", 0.1116, 0.3664, 0.859], ["O", 0.6172, 0.4313, 0.8972], ["Pr", 0.3991, 0.2799, 0.8063], ["Pr", 0.9842, 0.8767, 0.9278], ["O", 0.8216, 0.1503, 0.8591], ["Al", 0.7329, 0.3381, 0.7994], ["Al", 0.9993, 0.6991, 0.7035], ["N", 0.3147, 0.7944, 0.9212], ["Pr", 0.0587, 0.4579, 0.6602], ["O", 0.1594, 0.8641, 0.6287], ["Al", 0.1953, 0.6859, 0.9504], ["Al", 0.4744, 0.7563, 0.7325], ["O", 0.3329, 0.1745, 0.6318], ["Al", 0.0003, 0.8069, 0.6496], ["Pr", 0.2155, 0.1956, 0.6702], ["O", 0.477, 0.6703, 0.8687], ["O", 0.1682, 0.3295, 0.9631], ["Pr", 0.9057, 0.9507, 0.7225], ["O", 0.661, 0.836, 0.9631], ["O", 0.8346, 0.1536, 0.6324], ["O", 0.5308, 0.507, 0.6305], ["O", 0.8796, 0.7113, 0.7298], ["O", 0.6816, 0.5855, 0.6803], ["O", 0.979, 0.9776, 0.6321], ["Al", 0.8278, 0.9933, 0.6474], ["O", 0.3135, 0.6642, 0.7533], ["O", 0.0465, 0.6762, 0.6667], ["Pr", 0.2553, 0.3969, 0.7392], ["O", 0.662, 0.3212, 0.9647], ["O", 0.3295, 0.1318, 0.9651], ["O", 0.4991, 0.1308, 0.9208], ["O", 0.1764, 0.7996, 0.7211], ["Pr", 0.9762, 0.2008, 0.9316], ["Pr", 0.6263, 0.4759, 0.7256], ["N", 0.6937, 0.2144, 0.7273], ["O", 0.5013, 0.9975, 0.6337], ["O", 0.8475, 0.6725, 0.9615], ["O", 0.1526, 0.3182, 0.6331], ["O", 0.3285, 0.0254, 0.8239], ["O", 0.1824, 0.2441, 0.9042], ["O", 0.7327, 0.8646, 0.8426], ["O", 0.3554, 0.9388, 0.7678], ["O", 0.4574, 0.7846, 0.696], ["O", 0.8326, 0.0323, 0.6836], ["Al", 0.2194, 0.7605, 0.7563], ["O", 0.0472, 0.0718, 0.8512], ["Pr", 0.2919, 0.5352, 0.8291], ["Pr", 0.6348, 0.5604, 0.8531], ["Pr", 0.6366, 0.2103, 0.8765], ["O", 0.3472, 0.3477, 0.8508], ["O", 0.9948, 0.0234, 0.9644], ["O", 0.6119, 0.1418, 0.7907], ["Pr", 0.6508, 0.1661, 0.6729], ["Al", 0.6468, 0.1622, 0.9471], ["N", 0.0749, 0.7151, 0.7829], ["Al", 0.5586, 0.8435, 0.8519], ["O", 0.6095, 0.9108, 0.7505], ["O", 0.1742, 0.3345, 0.7931], ["O", 0.8421, 0.6735, 0.6295]]}, "definitions": "The barrier for holes is the channel's valence edge less the insulator's, and that for electrons is the insulator's conduction edge less the channel's. By our own rule, the glass's valence edge passes over one filled level for every 20 anions, which in oxides usually puts it 0.2 to 0.7 eV under the highest, and with nitrogen can put it further. Its conduction edge passes over up to as many empty levels that are spread over fewer than ten atoms.", "run_times": ["r²SCAN and HSE06 on the channel's crystal in our DFT code (8 atoms): 8 s on 16 vCPUs (Intel Xeon).", "melt, quench and vibrations of the glass with PET-MAD, 6 runs (107 atoms): 2,392 to 2,461 s each on 4 vCPUs (AMD EPYC).", "r²SCAN relaxation of the glass in our DFT code, 6 runs (107 atoms): 194 to 484 s each on 16 vCPUs (AMD EPYC, Intel Xeon).", "levels of the glass in our DFT code, once with HSE06 and twice with dielectric-dependent PBE0, 6 runs (107 atoms): 194 to 352 s each on 16 vCPUs (AMD EPYC).", "melt and quench of the insulator on the channel with PET-MAD, 10 runs (281 atoms): 1,288 to 14,490 s each on 16 vCPUs (AMD EPYC).", "r²SCAN relaxation of the stack in our DFT code, 10 runs (377 atoms): 204 to 873 s each on 16 vCPUs (AMD EPYC, Intel Xeon)."]}